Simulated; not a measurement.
{"series": "A free film of tetragonal (P4₂/nmc) HfO2 with (112) faces, at its crystal's own lattice, bare", "what_changes": "the thickness", "about": "These values are gathered from the members' own records, and the series may have further members that aren't given here. A pair of members is compared in the methods that have both. The methods disagree on it if two put it in opposite orders, each by more than any stated margin, and it's otherwise too close to tell if one is within that margin. Signs are counted likewise. A percentage is null where the mean size is within the margin. Agreement between methods doesn't show that they're right.", "quantities": [{"quantity": "the mean surface energy of its two faces, in J/m²", "methods_and_checks": ["Single points, in VASP unless another code is named, on r²SCAN+rVV10 structures that the learned potential PET-MAD searched, at 0 K with static nuclei. One-shot HSE06 is HSE06's energy and levels on r²SCAN+rVV10's orbitals, without self-consistency. r²SCAN+rVV10's bare surface energies, as means over Wulff shapes, against 17 measured on oxides, nearly all by calorimetry on powders: 28% off on average (our mark is 25%), and 7 are too large in size; the changes between them are 79% off (mark 50%), and 37 of 49 go the right way. This missed our marks. The measurements disagree too: monoclinic ZrO2 has 3.45 J/m² by its heat of solution (Radha et al., 2009), and 1.93 by that of adsorbing water (Drazin and Castro, 2015). r²SCAN+rVV10's shifts of the outer atoms, against 18 from diffraction on TiO2, Al2O3, MgO and ZnO: 64% off on average (our mark is 40%), and 12 are too large in size; 16 of 18 have the right sign. This missed our marks. A search with twice the effort, from another seed, found a lower form, by over 0.02 J/m², in 0 of 40 bare films that keep their phase. The largest gain was 0.00 J/m², or 0% of their mean surface energy. The records give the forms so found, but a film with no such start may have missed as much."], "members": [{"member": "3 layers", "note": "It keeps its phase only while its symmetry is held.", "r²SCAN+rVV10": 2.229, "r²SCAN": 1.979, "PBEsol": 1.859, "LDA": 2.112, "one-shot HSE06": 1.825, "HSE06": 1.821}, {"member": "4 layers", "note": "It has left its phase, as it was cut."}, {"member": "5 layers", "note": "It keeps its phase only while its symmetry is held.", "r²SCAN+rVV10": 2.149, "r²SCAN": 1.902, "PBEsol": 1.772, "LDA": 1.996, "one-shot HSE06": 1.773, "HSE06": 1.767}, {"member": "6 layers", "note": "It keeps its phase only while its symmetry is held.", "r²SCAN+rVV10": 2.077, "r²SCAN": 1.829, "PBEsol": 1.69, "LDA": 1.899, "one-shot HSE06": 1.693, "HSE06": 1.687}, {"member": "7 layers", "note": "It narrowly fails our marks itself, but is counted as keeping its phase, since it has a thicker film's faces.", "r²SCAN+rVV10": 1.971, "r²SCAN": 1.686, "PBEsol": 1.593, "LDA": 1.865, "one-shot HSE06": 1.518, "HSE06": 1.514}, {"member": "8 layers", "note": "A film that we count as having left this phase is 0.30 J/m² lower in r²SCAN+rVV10. Any faces with which it leaves its phase are passed over, so its faces needn't be those that it has at other thicknesses.", "r²SCAN+rVV10": 2.087, "r²SCAN": 1.834, "PBEsol": 1.704, "LDA": 1.913, "one-shot HSE06": 1.693, "HSE06": 1.687}, {"member": "10 layers", "note": "A film that we count as having left this phase is 0.28 J/m² lower in r²SCAN+rVV10. Any faces with which it leaves its phase are passed over, so its faces needn't be those that it has at other thicknesses.", "r²SCAN+rVV10": 2.001, "r²SCAN": 1.713, "PBEsol": 1.622, "LDA": 1.898, "one-shot HSE06": 1.546}, {"member": "12 layers", "note": "It keeps its phase only while its symmetry is held.", "r²SCAN+rVV10": 2.096, "r²SCAN": 1.841, "PBEsol": 1.709, "LDA": 1.917, "one-shot HSE06": 1.697}, {"member": "16 layers", "note": "It keeps its phase only while its symmetry is held.", "r²SCAN+rVV10": 2.095, "r²SCAN": 1.838, "PBEsol": 1.708, "LDA": 1.918, "one-shot HSE06": 1.695}], "agreement": {"margin": 0.02, "all methods": {"on_each_member's_sign": {"agree": 8, "disagree": 0}, "on_each_pair's_order": {"agree": 18, "disagree": 0, "too_close_to_tell": 10}}, "r²SCAN against r²SCAN+rVV10": {"on_each_member's_sign": {"agree": 8, "disagree": 0}, "on_each_pair's_order": {"agree": 22, "disagree": 0, "too_close_to_tell": 6}, "mean_difference": -0.26, "mean_absolute_difference_as_percent_of_the_mean_size": 12.5, "mean_absolute_difference_in_changes_between_members_as_percent_of_their_mean_size": 19.0}, "PBEsol against r²SCAN+rVV10": {"on_each_member's_sign": {"agree": 8, "disagree": 0}, "on_each_pair's_order": {"agree": 22, "disagree": 0, "too_close_to_tell": 6}, "mean_difference": -0.381, "mean_absolute_difference_as_percent_of_the_mean_size": 18.2, "mean_absolute_difference_in_changes_between_members_as_percent_of_their_mean_size": 7.7}, "LDA against r²SCAN+rVV10": {"on_each_member's_sign": {"agree": 8, "disagree": 0}, "on_each_pair's_order": {"agree": 18, "disagree": 0, "too_close_to_tell": 10}, "mean_difference": -0.148, "mean_absolute_difference_as_percent_of_the_mean_size": 7.1, "mean_absolute_difference_in_changes_between_members_as_percent_of_their_mean_size": 41.9}, "one-shot HSE06 against r²SCAN+rVV10": {"on_each_member's_sign": {"agree": 8, "disagree": 0}, "on_each_pair's_order": {"agree": 22, "disagree": 0, "too_close_to_tell": 6}, "mean_difference": -0.408, "mean_absolute_difference_as_percent_of_the_mean_size": 19.5, "mean_absolute_difference_in_changes_between_members_as_percent_of_their_mean_size": 35.6}, "HSE06 against r²SCAN+rVV10": {"on_each_member's_sign": {"agree": 5, "disagree": 0}, "on_each_pair's_order": {"agree": 9, "disagree": 0, "too_close_to_tell": 1}, "mean_difference": -0.407, "mean_absolute_difference_as_percent_of_the_mean_size": 19.4, "mean_absolute_difference_in_changes_between_members_as_percent_of_their_mean_size": 28.6}}}, {"quantity": "the film's energy over the compound's usual crystal, in meV per cation", "methods_and_checks": ["Single points, in VASP unless another code is named, on r²SCAN+rVV10 structures that the learned potential PET-MAD searched, at 0 K with static nuclei. One-shot HSE06 is HSE06's energy and levels on r²SCAN+rVV10's orbitals, without self-consistency. r²SCAN+rVV10's bare surface energies, as means over Wulff shapes, against 17 measured on oxides, nearly all by calorimetry on powders: 28% off on average (our mark is 25%), and 7 are too large in size; the changes between them are 79% off (mark 50%), and 37 of 49 go the right way. This missed our marks. The measurements disagree too: monoclinic ZrO2 has 3.45 J/m² by its heat of solution (Radha et al., 2009), and 1.93 by that of adsorbing water (Drazin and Castro, 2015). r²SCAN+rVV10's shifts of the outer atoms, against 18 from diffraction on TiO2, Al2O3, MgO and ZnO: 64% off on average (our mark is 40%), and 12 are too large in size; 16 of 18 have the right sign. This missed our marks. A search with twice the effort, from another seed, found a lower form, by over 0.02 J/m², in 0 of 40 bare films that keep their phase. The largest gain was 0.00 J/m², or 0% of their mean surface energy. The records give the forms so found, but a film with no such start may have missed as much."], "members": [{"member": "3 layers", "note": "It keeps its phase only while its symmetry is held.", "r²SCAN+rVV10": 1814.1, "r²SCAN": 1644.6, "PBEsol": 1541.3, "LDA": 1712.3, "one-shot HSE06": 1536.5, "HSE06": 1532.2}, {"member": "4 layers", "note": "It has left its phase, as it was cut.", "r²SCAN+rVV10": 1129.2, "r²SCAN": 1003.2, "PBEsol": 914.2, "LDA": 1017.3, "one-shot HSE06": 926.2, "HSE06": 921.1}, {"member": "5 layers", "note": "It keeps its phase only while its symmetry is held.", "r²SCAN+rVV10": 1103.1, "r²SCAN": 1010.8, "PBEsol": 939.1, "LDA": 1020.5, "one-shot HSE06": 960.2, "HSE06": 957.0}, {"member": "6 layers", "note": "It keeps its phase only while its symmetry is held.", "r²SCAN+rVV10": 913.5, "r²SCAN": 839.4, "PBEsol": 774.1, "LDA": 833.0, "one-shot HSE06": 796.0, "HSE06": 792.8}, {"member": "7 layers", "note": "It narrowly fails our marks itself, but is counted as keeping its phase, since it has a thicker film's faces.", "r²SCAN+rVV10": 766.9, "r²SCAN": 694.3, "PBEsol": 651.3, "LDA": 719.3, "one-shot HSE06": 647.6, "HSE06": 645.6}, {"member": "8 layers", "note": "A film that we count as having left this phase is 0.30 J/m² lower in r²SCAN+rVV10. Any faces with which it leaves its phase are passed over, so its faces needn't be those that it has at other thicknesses.", "r²SCAN+rVV10": 720.0, "r²SCAN": 667.9, "PBEsol": 618.1, "LDA": 657.2, "one-shot HSE06": 635.8, "HSE06": 633.4}, {"member": "10 layers", "note": "A film that we count as having left this phase is 0.28 J/m² lower in r²SCAN+rVV10. Any faces with which it leaves its phase are passed over, so its faces needn't be those that it has at other thicknesses.", "r²SCAN+rVV10": 581.8, "r²SCAN": 536.4, "PBEsol": 502.9, "LDA": 545.4, "one-shot HSE06": 506.3}, {"member": "12 layers", "note": "It keeps its phase only while its symmetry is held.", "r²SCAN+rVV10": 524.3, "r²SCAN": 495.8, "PBEsol": 458.1, "LDA": 477.1, "one-shot HSE06": 476.4}, {"member": "16 layers", "note": "It keeps its phase only while its symmetry is held.", "r²SCAN+rVV10": 424.9, "r²SCAN": 408.3, "PBEsol": 377.1, "LDA": 386.7, "one-shot HSE06": 395.9}], "agreement": {"margin": 3.0, "all methods": {"on_each_member's_sign": {"agree": 9, "disagree": 0}, "on_each_pair's_order": {"agree": 35, "disagree": 1}}, "r²SCAN against r²SCAN+rVV10": {"on_each_member's_sign": {"agree": 9, "disagree": 0}, "on_each_pair's_order": {"agree": 35, "disagree": 1}, "mean_difference": -75.2, "mean_absolute_difference_as_percent_of_the_mean_size": 8.5, "mean_absolute_difference_in_changes_between_members_as_percent_of_their_mean_size": 11.8}, "PBEsol against r²SCAN+rVV10": {"on_each_member's_sign": {"agree": 9, "disagree": 0}, "on_each_pair's_order": {"agree": 35, "disagree": 1}, "mean_difference": -134.0, "mean_absolute_difference_as_percent_of_the_mean_size": 15.1, "mean_absolute_difference_in_changes_between_members_as_percent_of_their_mean_size": 18.1}, "LDA against r²SCAN+rVV10": {"on_each_member's_sign": {"agree": 9, "disagree": 0}, "on_each_pair's_order": {"agree": 35, "disagree": 1}, "mean_difference": -67.7, "mean_absolute_difference_as_percent_of_the_mean_size": 7.6, "mean_absolute_difference_in_changes_between_members_as_percent_of_their_mean_size": 6.9}, "one-shot HSE06 against r²SCAN+rVV10": {"on_each_member's_sign": {"agree": 9, "disagree": 0}, "on_each_pair's_order": {"agree": 35, "disagree": 1}, "mean_difference": -122.0, "mean_absolute_difference_as_percent_of_the_mean_size": 13.7, "mean_absolute_difference_in_changes_between_members_as_percent_of_their_mean_size": 18.9}, "HSE06 against r²SCAN+rVV10": {"on_each_member's_sign": {"agree": 6, "disagree": 0}, "on_each_pair's_order": {"agree": 14, "disagree": 1}, "mean_difference": -161.0, "mean_absolute_difference_as_percent_of_the_mean_size": 15.0, "mean_absolute_difference_in_changes_between_members_as_percent_of_their_mean_size": 18.7}}}, {"quantity": "the film's gap, in eV", "methods_and_checks": ["Single points, in VASP unless another code is named, on r²SCAN+rVV10 structures that the learned potential PET-MAD searched, at 0 K with static nuclei. One-shot HSE06 is HSE06's energy and levels on r²SCAN+rVV10's orbitals, without self-consistency. The crystals' ionisation energies in HSE06, one-shot or self-consistent, against 9 from photoemission on oxides and GaN: 7% off on average (our mark is 10%), and 3 are too large in size; the changes between them are 71% off (mark 50%), and 24 of 27 go the right way. This missed our marks. A search with twice the effort, from another seed, found a lower form, by over 0.02 J/m², in 0 of 40 bare films that keep their phase. The largest gain was 0.00 J/m², or 0% of their mean surface energy. The records give the forms so found, but a film with no such start may have missed as much. One-shot gaps are wider than self-consistent ones by 10% in TiO2, 32% in CeO2, and within 5% of them in our other compounds that had both."], "members": [{"member": "3 layers", "note": "It keeps its phase only while its symmetry is held.", "r²SCAN+rVV10": 4.0, "one-shot HSE06": 4.98, "HSE06": 4.87}, {"member": "4 layers", "note": "It has left its phase, as it was cut.", "r²SCAN+rVV10": 3.96, "one-shot HSE06": 5.14, "HSE06": 5.02}, {"member": "5 layers", "note": "It keeps its phase only while its symmetry is held.", "r²SCAN+rVV10": 3.88, "one-shot HSE06": 4.89, "HSE06": 4.74}, {"member": "6 layers", "note": "It keeps its phase only while its symmetry is held.", "r²SCAN+rVV10": 4.04, "one-shot HSE06": 5.01, "HSE06": 4.87}, {"member": "7 layers", "note": "It narrowly fails our marks itself, but is counted as keeping its phase, since it has a thicker film's faces.", "r²SCAN+rVV10": 4.33, "one-shot HSE06": 5.59, "HSE06": 5.47}, {"member": "8 layers", "note": "A film that we count as having left this phase is 0.30 J/m² lower in r²SCAN+rVV10. Any faces with which it leaves its phase are passed over, so its faces needn't be those that it has at other thicknesses.", "r²SCAN+rVV10": 4.03, "one-shot HSE06": 5.09, "HSE06": 4.94}, {"member": "10 layers", "note": "A film that we count as having left this phase is 0.28 J/m² lower in r²SCAN+rVV10. Any faces with which it leaves its phase are passed over, so its faces needn't be those that it has at other thicknesses.", "r²SCAN+rVV10": 4.35, "one-shot HSE06": 5.6}, {"member": "12 layers", "note": "It keeps its phase only while its symmetry is held.", "r²SCAN+rVV10": 4.15, "one-shot HSE06": 5.13}, {"member": "16 layers", "note": "It keeps its phase only while its symmetry is held.", "r²SCAN+rVV10": 4.15, "one-shot HSE06": 5.13}], "agreement": {"margin": 0.05, "all methods": {"on_each_member's_sign": {"agree": 9, "disagree": 0}, "on_each_pair's_order": {"agree": 24, "disagree": 2, "too_close_to_tell": 10}}, "one-shot HSE06 against r²SCAN+rVV10": {"on_each_member's_sign": {"agree": 9, "disagree": 0}, "on_each_pair's_order": {"agree": 24, "disagree": 1, "too_close_to_tell": 11}, "mean_difference": 1.07, "mean_absolute_difference_as_percent_of_the_mean_size": 26.2, "mean_absolute_difference_in_changes_between_members_as_percent_of_their_mean_size": 71.8}, "HSE06 against r²SCAN+rVV10": {"on_each_member's_sign": {"agree": 6, "disagree": 0}, "on_each_pair's_order": {"agree": 9, "disagree": 2, "too_close_to_tell": 4}, "mean_difference": 0.945, "mean_absolute_difference_as_percent_of_the_mean_size": 23.4, "mean_absolute_difference_in_changes_between_members_as_percent_of_their_mean_size": 86.9}}}, {"quantity": "the crystal's ionisation energy through the film's faces, as their mean, in eV", "methods_and_checks": ["Single points, in VASP unless another code is named, on r²SCAN+rVV10 structures that the learned potential PET-MAD searched, at 0 K with static nuclei. One-shot HSE06 is HSE06's energy and levels on r²SCAN+rVV10's orbitals, without self-consistency. The crystals' ionisation energies in HSE06, one-shot or self-consistent, against 9 from photoemission on oxides and GaN: 7% off on average (our mark is 10%), and 3 are too large in size; the changes between them are 71% off (mark 50%), and 24 of 27 go the right way. This missed our marks. A search with twice the effort, from another seed, found a lower form, by over 0.02 J/m², in 0 of 40 bare films that keep their phase. The largest gain was 0.00 J/m², or 0% of their mean surface energy. The records give the forms so found, but a film with no such start may have missed as much. One-shot gaps are wider than self-consistent ones by 10% in TiO2, 32% in CeO2, and within 5% of them in our other compounds that had both."], "members": [{"member": "3 layers", "note": "It keeps its phase only while its symmetry is held.", "r²SCAN+rVV10": 6.62, "one-shot HSE06": 7.33, "HSE06": 7.31}, {"member": "4 layers", "note": "It has left its phase, as it was cut."}, {"member": "5 layers", "note": "It keeps its phase only while its symmetry is held.", "r²SCAN+rVV10": 6.7, "one-shot HSE06": 7.41, "HSE06": 7.35}, {"member": "6 layers", "note": "It keeps its phase only while its symmetry is held.", "r²SCAN+rVV10": 6.35, "one-shot HSE06": 7.06, "HSE06": 7.0}, {"member": "7 layers", "note": "It narrowly fails our marks itself, but is counted as keeping its phase, since it has a thicker film's faces.", "r²SCAN+rVV10": 7.21, "one-shot HSE06": 7.93, "HSE06": 7.92}, {"member": "8 layers", "note": "A film that we count as having left this phase is 0.30 J/m² lower in r²SCAN+rVV10. Any faces with which it leaves its phase are passed over, so its faces needn't be those that it has at other thicknesses.", "r²SCAN+rVV10": 6.26, "one-shot HSE06": 6.97, "HSE06": 6.91}, {"member": "10 layers", "note": "A film that we count as having left this phase is 0.28 J/m² lower in r²SCAN+rVV10. Any faces with which it leaves its phase are passed over, so its faces needn't be those that it has at other thicknesses.", "r²SCAN+rVV10": 7.32, "one-shot HSE06": 8.03}, {"member": "12 layers", "note": "It keeps its phase only while its symmetry is held.", "r²SCAN+rVV10": 6.14, "one-shot HSE06": 6.85}, {"member": "16 layers", "note": "It keeps its phase only while its symmetry is held.", "r²SCAN+rVV10": 6.14, "one-shot HSE06": 6.85}], "agreement": {"margin": 0.05, "all methods": {"on_each_member's_sign": {"agree": 8, "disagree": 0}, "on_each_pair's_order": {"agree": 26, "disagree": 0, "too_close_to_tell": 2}}, "one-shot HSE06 against r²SCAN+rVV10": {"on_each_member's_sign": {"agree": 8, "disagree": 0}, "on_each_pair's_order": {"agree": 27, "disagree": 0, "too_close_to_tell": 1}, "mean_difference": 0.711, "mean_absolute_difference_as_percent_of_the_mean_size": 10.8, "mean_absolute_difference_in_changes_between_members_as_percent_of_their_mean_size": 0.5}, "HSE06 against r²SCAN+rVV10": {"on_each_member's_sign": {"agree": 5, "disagree": 0}, "on_each_pair's_order": {"agree": 9, "disagree": 0, "too_close_to_tell": 1}, "mean_difference": 0.67, "mean_absolute_difference_as_percent_of_the_mean_size": 10.1, "mean_absolute_difference_in_changes_between_members_as_percent_of_their_mean_size": 7.1}}}, {"quantity": "the mean surface stress, in N/m", "methods_and_checks": ["Single points, in VASP unless another code is named, on r²SCAN+rVV10 structures that the learned potential PET-MAD searched, at 0 K with static nuclei. One-shot HSE06 is HSE06's energy and levels on r²SCAN+rVV10's orbitals, without self-consistency. It hasn't been checked against measurements. A search with twice the effort, from another seed, found a lower form, by over 0.02 J/m², in 0 of 40 bare films that keep their phase. The largest gain was 0.00 J/m², or 0% of their mean surface energy. The records give the forms so found, but a film with no such start may have missed as much."], "members": [{"member": "3 layers", "note": "It keeps its phase only while its symmetry is held.", "r²SCAN+rVV10": 0.55}, {"member": "4 layers", "note": "It has left its phase, as it was cut."}, {"member": "5 layers", "note": "It keeps its phase only while its symmetry is held.", "r²SCAN+rVV10": 2.71}, {"member": "6 layers", "note": "It keeps its phase only while its symmetry is held.", "r²SCAN+rVV10": 1.49}, {"member": "7 layers", "note": "It narrowly fails our marks itself, but is counted as keeping its phase, since it has a thicker film's faces.", "r²SCAN+rVV10": -0.31}, {"member": "8 layers", "note": "A film that we count as having left this phase is 0.30 J/m² lower in r²SCAN+rVV10. Any faces with which it leaves its phase are passed over, so its faces needn't be those that it has at other thicknesses.", "r²SCAN+rVV10": 0.37}, {"member": "10 layers", "note": "A film that we count as having left this phase is 0.28 J/m² lower in r²SCAN+rVV10. Any faces with which it leaves its phase are passed over, so its faces needn't be those that it has at other thicknesses.", "r²SCAN+rVV10": 0.02}, {"member": "12 layers", "note": "It keeps its phase only while its symmetry is held.", "r²SCAN+rVV10": 0.17}, {"member": "16 layers", "note": "It keeps its phase only while its symmetry is held.", "r²SCAN+rVV10": 0.3}]}]}